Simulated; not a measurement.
{"formula": "BiMgS2Cl", "space_group": "C2/m", "property": "band gap", "method": {"name": "HSE06, without phonons or spin–orbit coupling, but for the values that name the coupling", "program": "dft", "known_error": "In our tests on 56 compounds of Tl, Pb or Bi, HSE06 without spin–orbit coupling missed the measured gap by 0.5 eV on average, and was usually too wide."}, "notes": ["HSE06's band edges were sought on its k-mesh, at points where the ground state's bands lie at or near their edges, and where its own levels pointed to a narrower gap. So a place that symmetry doesn't fix is usually taken from those bands, and is only rough.", "The change that spin–orbit coupling makes to the gap is from HSE06 made self-consistent with it.", "In our tests on 16 gaps under 4 eV, HSE06 with the coupling was 0.2 eV narrower than measured on average, and it can be 1 eV narrower in an ionic crystal.", "Coordinates of k are in the reciprocal axes of the conventional cell."], "structure": {"cell": {"a": 12.543, "b": 3.865, "c": 9.508, "beta": 89.78}, "sites": [["Bi", "4i", 0.2835, 0, 0.2016], ["Mg", "2a", 0, 0, 0], ["Mg", "2c", 0, 0, 0.5], ["S", "4i", 0.0736, 0, 0.7515], ["S", "4i", 0.3626, 0, 0.9488], ["Cl", "4i", 0.3734, 0, 0.5624]], "relaxed_in": "r²SCAN", "starting_structure": "a calculated one from the Open Quantum Materials Database"}, "values": {"band_gap_eV": 3.06, "gap_type": "indirect", "valence_top_at": "zone-boundary point k = (0, 0, 0.5)", "conduction_bottom_at": "zone-boundary point k = (1, 0, 0)", "least_direct_gap_eV": 3.3, "least_direct_gap_at": "near k = (0.79, 0, −0.01)", "band_gap_with_spin_orbit_eV": 2.53, "least_direct_gap_with_spin_orbit_eV": 2.66}, "ground_state": {"method": "r²SCAN", "program": "dft", "energy_above_hull_meV_per_atom": 0, "band_gap_eV": 2.67, "band_gap_with_spin_orbit_eV": 2.12, "magnetic_order": "none"}, "run_times": {"this_property": ["HSE06 single point with band energies, 2 runs (10 atoms): 23 s (24 k-points, bands at 2 k-points) and 26 s (48 k-points, bands at 6 k-points) on 16 vCPUs (Intel Xeon).", "HSE06+SOC single point with band energies (10 atoms, 24 k-points, bands at 2 k-points): 89 s on 16 vCPUs (Intel Xeon).", "Together these used 37 vCPU-minutes."]}}